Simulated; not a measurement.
{"formula": "Sr2ScGaS5", "space_group": "Cmc2_1", "property": "spin–orbit splittings at the band edges", "method": {"name": "r²SCAN with spin–orbit coupling", "program": "dft", "known_error": "In our tests on 11 semiconductors with no atom heavier than tellurium, r²SCAN's split-off energies were typically 5% under the measured ones (in Carrier and Wei, arXiv:cond-mat/0403409), while its gaps are usually too narrow, and its spin splittings have had only one test against measurement (Sakano et al., arXiv:1205.3005)."}, "notes": ["The bands, and so the gap, were made self-consistent with spin–orbit coupling, with no atom moved.", "Coordinates of k are in the reciprocal axes of the conventional cell.", "The remaining notes are on the crystal's structure and ground state.", "The gap in r²SCAN is typically 20 to 30% too narrow, by our tests."], "caution": "Some of these results are doubtful; see the notes after them.", "values": {"r²SCAN_gap_without_the_coupling_eV": 2.28, "r²SCAN_gap_with_the_coupling_eV": 2.26, "valence_top_at": "Γ", "conduction_bottom_at": "zone-boundary point k = (0, 1, 0)", "valence_spin_splitting_meV": 0, "valence_spin_splitting_coefficient_α_eV_Å": "under 0.05", "conduction_spin_splitting_meV": 0, "conduction_spin_splitting_coefficient_α_eV_Å": "under 0.05"}, "structure": {"cell": {"a": 3.861, "b": 17.436, "c": 12.265}, "sites": [["Sr", "4a", 0, 0.1177, 0], ["Sr", "4a", 0, 0.1299, 0.3634], ["Sc", "4a", 0, 0.2101, 0.6566], ["Ga", "4a", 0, 0.4404, 0.2476], ["S", "4a", 0, 0.0502, 0.6421], ["S", "4a", 0, 0.2919, 0.0191], ["S", "4a", 0, 0.3131, 0.3046], ["S", "4a", 0, 0.3509, 0.678], ["S", "4a", 0, 0.4989, 0.9062]], "relaxed_in": "r²SCAN", "starting_structure": "a calculated one from the Alexandria database"}, "ground_state": {"method": "r²SCAN", "program": "dft", "energy_above_hull_meV_per_atom": 13, "magnetic_order": "none"}, "notes_on_the_results": {"notes": ["Without the coupling, the valence edge at Γ has three levels within 69 meV. With it, the second pair of levels there lies 38 meV lower than the first, and the third 110 meV lower. The closest fit to one threefold level has a split-off energy of 75 meV. That doesn't count as a value, since without the coupling another level lies only 229 meV beyond them, and may be among those pairs.", "Without the coupling, the conduction edge isn't a threefold level that lies clear of the other bands, so it gets no split-off energy.", "Spins at the valence edge: the band's two branches lie within 1 meV of each other. Near Γ they have no splitting that is linear in k, or one with a coefficient under 0.05 eV Å. The fit gives about 0.019, which is too small to be resolved here.", "Spins at the conduction edge: the band's two branches lie within 1 meV of each other. Near the zone-boundary point k = (0, 1, 0) they have no splitting that is linear in k, or one with a coefficient under 0.05 eV Å. The fit gives about 0.009, which is too small to be resolved here."]}, "run_times": {"this_property": ["r²SCAN+SOC single point with band energies (18 atoms, 24 k-points, with a search for the band edges over many further k-points): 1.8 min on 16 vCPUs (AMD EPYC)."]}}